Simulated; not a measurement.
{"formula": "YCo5Ge3", "space_group": "Cmcm", "property": "relaxed structure and formation energy", "method": {"name": "r²SCAN", "program": "dft", "known_error": "On magnetic metals in our tests, it missed measured formation enthalpies by 0.08 eV per atom and volumes by 2% on average. Its competing phases and elements may have used any of our builds. Put on one zero, their energies agreed within 0.13 meV per atom in nine of ten, but about one magnetic run in fifty ended in another state."}, "notes": ["A learned potential took the relaxation's first steps, and DFT finished it. No distortion of lower symmetry was looked for, except any that an order of spins or orbitals brings, so the crystal may be unstable against one.", "The hull is built from a list of measured and predicted phases of these elements, in the same method. Most of those were relaxed by a learned potential and then loosely by DFT, which in a few left the potential's cell as it was.", "In our tests the cohesive energies of 22 transition metals missed by 0.4 eV per atom on average, and a compound carries its elements' errors in proportion.", "The states at the Fermi level are averaged over about 0.1 eV.", "A label such as Co1 counts that element's sites, in the structure's order.", "The formation energy is relative to hcp Y (ferromagnetic in r²SCAN, unlike the real metal; the moments lower that metal by about 40 meV per Y atom), ferromagnetic fcc Co (lower in r²SCAN than its usual form) and diamond Ge.", "Our list of phases has no other structure of this formula, so none was compared.", "r²SCAN puts the magnetic metals Cr, Fe and Co too low in energy beside many of their compounds, so one that has been made can seem unstable, most of all where that element is among its competing phases. In our tests, the formation energies of CoSb, Co₂P, Zr₂Co, HfCo₂, FeGe, FeSi and Cr₃Si lay about 0.1 to 0.2 eV per atom above measured ones, but those of Pt's alloys with Cr or Fe (CrPt₃, FePt, FePt₃ and Fe₃Pt) lay about as far below.", "r²SCAN can give a metal moments that are too large, or that the real one lacks, and can choose the wrong order."], "caution": "Some of these results are doubtful; see the notes after them.", "values": {"formation_energy_eV_per_atom": -0.251, "energy_above_hull_meV_per_atom": 82, "cohesive_energy_eV_per_atom": 4.63, "band_gap_eV": 0.0, "states_at_fermi_level_per_eV_per_atom": 0.47, "unenhanced_sommerfeld_coefficient_mJ_per_K2_per_mol_of_atoms": 1.1, "density_g_per_cm3": 7.62, "volume_Å3_per_atom": 14.57, "magnetic_order": "ferromagnetic", "kind_of_order_is_decided_in_this_method": true, "net_moment_μB_per_formula_unit": 6.37, "dimensions_of_bonding": 3, "is_polar": false, "nearest_neighbours_Å": {"Co–Ge": 2.27, "Co–Co": 2.35, "Y–Ge": 3.03}, "neighbours": {"Y": "9 Ge (6 at 3.03 to 3.11 and 3 at 3.71 to 3.89 Å) and 8 Co (4 at 3.13, 2 at 3.23 and 2 at 3.31 Å) [2 more Co at 3.77 Å]", "Co1": "6 Co (2 at 2.38 and 4 at 2.51 Å) and 6 Ge (4 at 2.68 and 2 at 2.89 Å)", "Co2": "4 Ge (1 at 2.27, 1 at 2.34 and 2 at 2.37 Å), 5 Co (1 at 2.38, 2 at 2.83 and 2 at 2.84 Å) and 3 Y (2 at 3.13 and 1 at 3.23 Å)", "Co3": "3 Co (1 at 2.35 and 2 at 2.51 Å), 4 Ge (1 at 2.36, 1 at 2.37 and 2 at 2.41 Å) and 1 Y at 3.31 Å [3 more Co at 2.84 to 3.07 Å]", "Ge1": "8 Co (2 at 2.34, 4 at 2.41 and 2 at 2.89 Å), 3 Y (2 at 3.11 and 1 at 3.89 Å) and 4 Ge at 3.80 Å", "Ge2": "7 Co (5 at 2.27 to 2.37 and 2 at 2.68 Å) and 2 Y at 3.03 Å"}, "shortest_distances_of_other_pairs_Å": {"Ge–Ge": 3.59, "Y–Y": 3.96}, "lowest_mixture_of_other_formulas": [{"formula": "YCo2Ge2", "space_group": "I4/mmm", "share_of_atoms": 0.556, "formation_energy_eV_per_atom": -0.557, "structure_is_from": "the Materials Project"}, {"formula": "CoGe", "space_group": "Pnma", "share_of_atoms": 0.222, "formation_energy_eV_per_atom": -0.104, "structure_is_by_analogy": true}, {"formula": "Co", "share_of_atoms": 0.222}], "energy_above_that_mixture_meV_per_atom": 82}, "structure": {"cell": {"a": 3.964, "b": 12.564, "c": 10.531}, "sites": [["Y", "4c", 0, 0.2153, 0.25], ["Co", "4a", 0, 0, 0], ["Co", "8f", 0, 0.1836, 0.5545], ["Co", "8f", 0, 0.4617, 0.1386], ["Ge", "4c", 0, 0.9057, 0.25], ["Ge", "8f", 0, 0.3644, 0.5542]], "relaxed_in": "r²SCAN", "before_relaxation": {"source": "a calculated one from the Alexandria database", "space_group": "Cmcm", "cell": {"a": 3.814, "b": 12.152, "c": 11.227}, "sites": [["Y", "4c", 0, 0.1825, 0.25], ["Co", "4a", 0, 0, 0], ["Co", "8f", 0, 0.1905, 0.5625], ["Co", "8f", 0, 0.4498, 0.1425], ["Ge", "4c", 0, 0.8946, 0.25], ["Ge", "8f", 0, 0.3767, 0.5509]]}}, "notes_on_the_results": {"notes": ["The crystal's relaxation moved far from the starting structure."]}, "run_times": {"relaxation_and_ground_state": ["The learned potential PET-OMat, first guess at the structure, which DFT may not use (18 atoms): 8 s on 4 vCPUs (AMD EPYC).", "r²SCAN single point, 2 runs (18 atoms): 12 s (160 k-points, light settings) and 20 s (40 k-points, spin-polarised) on 4 vCPUs (AMD EPYC).", "r²SCAN single point, 26 runs (spin-polarised): from 9 s (36 atoms, 20 k-points) to 2.7 min (36 atoms, 96 k-points, light settings) on 16 vCPUs (AMD EPYC), summing to 17 min.", "r²SCAN relaxation, 7 runs (spin-polarised): from 28 s (36 atoms, 84 k-points, 5 steps) to 3.4 min (72 atoms, 54 k-points, 7 steps) on 16 vCPUs (AMD EPYC), summing to 10 min.", "r²SCAN single point, 3 runs (spin-polarised, light settings): from 1.9 min (36 atoms, 96 k-points) to 4.0 min (18 atoms, 160 k-points) on 16 vCPUs (AMD EPYC), summing to 9.8 min.", "r²SCAN single point, 4 runs (36 atoms, spin-polarised, light settings): from 8.2 min (96 k-points) to 16 min (80 k-points) on 32 vCPUs, summing to 47 min.", "r²SCAN single point, with its SCF unconverged, 3 runs (36 atoms, spin-polarised, light settings): from 4.0 min (96 k-points) to 4.8 min (80 k-points) on 16 vCPUs (AMD EPYC), summing to 13 min.", "r²SCAN single point with band energies (18 atoms, 480 k-points, bands at 160 k-points, spin-polarised): 54 s on 16 vCPUs (AMD EPYC).", "Together these used 39 vCPU-hours."]}}